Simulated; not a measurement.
{"formula": "Sr4RhNbO8", "space_group": "Cmmm", "property": "Seebeck coefficient against doping and temperature", "of": {"carriers": "holes"}, "method": {"name": "Boltzmann equation at a constant relaxation time, on HSE06's bands with spin–orbit coupling, as our own script fitted them to its levels and r²SCAN's", "program": "The DFT code and BoltzTraP2 26.3.1", "known_error": "In our only tests with gaps over 1 eV in r²SCAN, on three oxides and TiCoSb, whose gaps reach 2.2 eV, it fell short of all 14 measured coefficients, typically by a third."}, "notes": ["BoltzTraP2 interpolated the bands from 193 k-points that symmetry leaves distinct, and misses further points near the edges by about 1 meV.", "Each mass is that of one parabolic band with as many holes and the same conductivity or Seebeck coefficient.", "The values without an axis are for grains of all orientations side by side.", "While one sign of carrier conducts, the coefficient depends on how the relaxation time changes with energy, and not on its length. The second set of values has scattering in proportion to the density of states, which in doped crystals missed measurements by more, nearly always falling short, and sometimes had the wrong sign.", "The highest power factor is sought among the dopings of 10¹⁷ to 10²¹ per cm³ that give the coefficient the carriers' own sign, and leave the Fermi level within 0.5 eV of the gap.", "Doping only moves the Fermi level in the static crystal's bands, which is crude at 10²¹ per cm³. Phonon drag and polarons are left out, and whether the crystal can be so doped or so heated isn't calculated.", "The remaining notes are on the crystal's structure and ground state.", "In our tests on compounds of Rh, Ir, Pd, Pt or Au with oxygen or a halogen, the gap in r²SCAN was typically 30 to 50% narrower than HSE06's, which may itself be too wide."], "values": {"net_doping_per_cm3": [1e+18, 1e+19, 1e+20, 1e+21], "seebeck_coefficient_microvolt_per_K": {"300 K": [665, 467, 270, 97], "600 K": [737, 539, 341, 148], "900 K": [778, 579, 381, 185]}, "seebeck_coefficient_with_scattering_by_density_of_states_microvolt_per_K": {"300 K": [621, 422, 225, 46], "600 K": [690, 491, 293, 101], "900 K": [740, 542, 344, 151]}, "seebeck_coefficient_by_axis_microvolt_per_K": {"a": {"300 K": [658, 459, 263, 84], "600 K": [723, 525, 327, 132], "900 K": [764, 566, 368, 172]}, "b": {"300 K": [828, 628, 422, 178], "600 K": [822, 623, 423, 211], "900 K": [827, 629, 430, 225]}, "c": {"300 K": [651, 452, 255, 78], "600 K": [719, 520, 322, 129], "900 K": [763, 565, 367, 172]}}, "conductivity_over_relaxation_time_1e18_per_ohm_m_s": {"300 K": [0.013, 0.12, 1.2, 10], "600 K": [0.009, 0.089, 0.88, 7.5], "900 K": [0.0063, 0.063, 0.62, 5.4]}, "conductivity_over_relaxation_time_by_axis_1e18_per_ohm_m_s": {"a": {"300 K": [0.018, 0.18, 1.8, 14], "600 K": [0.012, 0.12, 1.2, 9.3], "900 K": [0.0078, 0.078, 0.76, 6.4]}, "b": {"300 K": [0.0023, 0.023, 0.26, 5.0], "600 K": [0.0043, 0.043, 0.44, 4.9], "900 K": [0.0041, 0.041, 0.41, 4.1]}, "c": {"300 K": [0.017, 0.17, 1.7, 12], "600 K": [0.011, 0.11, 1.0, 8.2], "900 K": [0.0069, 0.069, 0.68, 5.7]}}, "fermi_level_below_the_valence_band_top_eV": {"300 K": [-0.14, -0.08, -0.02, 0.07], "600 K": [-0.34, -0.22, -0.1, 0.03], "900 K": [-0.57, -0.39, -0.21, -0.02]}, "conductivity_mass_in_electron_masses": {"300 K": [2.3, 2.3, 2.3, 2.7], "600 K": [3.1, 3.2, 3.2, 3.8], "900 K": [4.5, 4.5, 4.6, 5.2]}, "seebeck_mass_in_electron_masses": {"300 K": [3.8, 3.8, 3.7, 3.5], "600 K": [3.3, 3.3, 3.3, 3.0], "900 K": [3.0, 3.0, 3.0, 2.8]}, "highest_power_factor_over_relaxation_time_1e10_W_per_m_K2_s": {"300 K": 12, "600 K": 17, "900 K": 19}, "doping_at_that_power_factor_per_cm3": {"300 K": 4e+20, "600 K": 6e+20, "900 K": 9e+20}, "seebeck_coefficient_at_that_power_factor_microvolt_per_K": {"300 K": 160, "600 K": 186, "900 K": 192}, "gap_of_these_bands_eV": 3.25}, "structure": {"cell": {"a": 5.567, "b": 12.711, "c": 5.559}, "sites": [["Sr", "4i", 0, 0.3524, 0], ["Sr", "4j", 0, 0.1453, 0.5], ["Rh", "2a", 0, 0, 0], ["Nb", "2c", 0.5, 0, 0.5], ["O", "4i", 0, 0.1641, 0], ["O", "4j", 0, 0.3395, 0.5], ["O", "8o", 0.2527, 0, 0.2535]], "relaxed_in": "r²SCAN", "starting_structure": "a guess, made by putting other elements into another crystal's structure, and relaxing or resizing it with learned potentials"}, "ground_state": {"method": "r²SCAN", "program": "dft", "energy_above_hull_meV_per_atom": 0, "magnetic_order": "none"}, "notes_on_the_results": {"notes": ["The bands are r²SCAN's, corrected by a fit to HSE06's own levels at 38 k-points. Near the edges the fit misses a point that is left out of it by about 8 meV, on average.", "The bands have a gap of 3.25 eV, against a gap of 1.73 eV in r²SCAN with spin–orbit coupling.", "Within 0.3 eV of their top, the valence bands have maxima at the zone-boundary point k = (0.5, 0.5, 0.5) (one valley), at the zone-boundary point k = (0, 1, 0) (one valley, 0.03 eV lower) and at the zone-boundary point k = (0, 1, 0) (one valley, 0.16 eV lower). Here k is in the reciprocal axes of the conventional cell. Valleys with a barrier of under 15 meV between them count as one."]}, "run_times": {"this_property": ["r²SCAN+SOC single point with band energies, 6 runs (14 atoms, 48 k-points): from 10 s (bands at 14 k-points) to 29 s (bands at 99 k-points) on 16 vCPUs, summing to 1.9 min.", "Gaussian-process model of a hybrid's correction to the bands, 3 runs: 1 to 2 s each on 4 vCPUs (AMD EPYC), summing to 4 s.", "HSE06+SOC single point with band energies, 2 runs (14 atoms, 3×3×3 k-mesh, light settings): 69 s (bands at 12 k-points) and 76 s (bands at 18 k-points) on 16 vCPUs (AMD EPYC).", "BoltzTraP2, band interpolation and Boltzmann transport (14 atoms, 8 bands, 193 irreducible k-points): 4 s on 4 vCPUs (AMD EPYC).", "BoltzTraP2, band interpolation and search for valleys (14 atoms, 8 bands, 193 irreducible k-points): 3 s on 4 vCPUs (AMD EPYC).", "Together these used 69 vCPU-minutes."]}}